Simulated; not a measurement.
{"formula": "RbTlCaBr4", "space_group": "I4mm", "property": "band gap", "method": {"name": "HSE06, without phonons or spin–orbit coupling, but for the values that name the coupling", "program": "dft", "known_error": "In our tests on ten halides of Tl or Pb, HSE06 without spin–orbit coupling missed the measured gap by 0.3 eV on average, either way."}, "notes": ["The change that spin–orbit coupling makes to the gap is from HSE06 made self-consistent with it.", "In our tests on five halides of Tl or Pb, HSE06's gap with the coupling was 0.4 to 1.0 eV narrower than the measured one.", "Coordinates of k are in the reciprocal axes of the conventional cell."], "structure": {"cell": {"a": 5.556, "c": 16.797}, "sites": [["Rb", "2a", 0, 0, 0], ["Tl", "2a", 0, 0, 0.2792], ["Ca", "2a", 0, 0, 0.6376], ["Br", "2a", 0, 0, 0.4655], ["Br", "2a", 0, 0, 0.8055], ["Br", "4b", 0, 0.5, 0.1371]], "relaxed_in": "r²SCAN+rVV10", "starting_structure": "a calculated one from the Alexandria database"}, "values": {"band_gap_eV": 5.07, "gap_type": "indirect", "valence_top_at": "zone-boundary point k = (0.5, 0.5, 0)", "conduction_bottom_at": "zone-boundary point k = (0.5, 0, 0.5)", "least_direct_gap_eV": 5.11, "least_direct_gap_at": "zone-boundary point k = (0.5, 0, 0.5)", "band_gap_with_spin_orbit_eV": 4.57, "least_direct_gap_with_spin_orbit_eV": 4.61}, "ground_state": {"method": "r²SCAN+rVV10", "program": "dft", "energy_above_hull_meV_per_atom": 69, "band_gap_eV": 4.39, "band_gap_with_spin_orbit_eV": 3.9, "magnetic_order": "none"}, "run_times": {"this_property": ["HSE06 single point with band energies, 2 runs (7 atoms, bands at 4 k-points): 14 s (3×3×3 k-mesh) and 15 s (32 k-points) on 16 vCPUs (Intel Xeon).", "HSE06+SOC single point with band energies (7 atoms, 3×3×3 k-mesh, bands at 4 k-points): 2.0 min on 16 vCPUs (Intel Xeon).", "Together these used 41 vCPU-minutes."]}}